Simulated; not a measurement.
{"formula": "TiP2O7", "space_group": "P2_1/c", "property": "effective masses", "method": {"name": "r²SCAN without spin–orbit coupling or phonons, as the bare bands' conductivity masses, averaged over each edge's carriers at 300 K", "program": "The DFT code and BoltzTraP2 26.3.1"}, "notes": ["A carrier's mass is the harmonic mean over directions.", "The distance to the next band is the least at one k-point, among the states within 0.1 eV of the edge.", "Coordinates of k are in the reciprocal axes of the conventional cell.", "The remaining notes are on the crystal's structure and ground state.", "In a wide-gap oxide of Ti, V, Nb, Ta, Mo or W, the gap in r²SCAN is typically 0 to 15% below the measured edge of absorption, by our tests."], "caution": "Some of these results are doubtful; see the notes after them.", "structure": {"cell": {"a": 7.138, "b": 8.155, "c": 9.382, "beta": 109.55}, "sites": [["Ti", "4e", 0.2198, 0.0088, 0.2558], ["P", "4e", 0.18, 0.6973, 0.45], ["P", "4e", 0.4216, 0.2363, 0.5581], ["O", "4e", 0.0492, 0.5788, 0.334], ["O", "4e", 0.1418, 0.6263, 0.8957], ["O", "4e", 0.1666, 0.6724, 0.6057], ["O", "4e", 0.2916, 0.1834, 0.4012], ["O", "4e", 0.3077, 0.1467, 0.1236], ["O", "4e", 0.4019, 0.6547, 0.4598], ["O", "4e", 0.4875, 0.5911, 0.8418]], "relaxed_in": "r²SCAN", "starting_structure": "a calculated one from the Materials Project"}, "values": {"electron_mass_mₑ": 5.7, "electron_masses_by_direction_mₑ": {"along b": 4.2, "along c": 5.4, "normal to the bc plane": 9.8}, "electron_density_of_states_mass_mₑ": 6.5, "effective_density_of_conduction_states_at_300_K_per_cm3": 4.1e+20, "conduction_bottom_at": "Γ", "distance_to_the_next_conduction_band_eV": 0.0, "hole_mass_mₑ": 6.1, "hole_masses_by_direction_mₑ": {"along b": 4.6, "at 6° from a": 5.8, "at 6° from the normal to the ab plane": 10}, "hole_density_of_states_mass_mₑ": 6.4, "effective_density_of_valence_states_at_300_K_per_cm3": 4.1e+20, "valence_top_at": "near k = (0.48, 0, −0.18)", "distance_to_the_next_valence_band_eV": 0.0}, "ground_state": {"method": "r²SCAN", "program": "dft", "energy_above_hull_meV_per_atom": 10, "magnetic_order": "none"}, "notes_on_the_results": {"notes": ["The remaining notes are on the crystal's structure and ground state.", "The crystal lies 10 meV per atom above another structure of this formula, one built by analogy with a form of TiAs₂O₇, in space group P2_1/c too but with its atoms arranged differently."], "on_the_method": {"known_error": "We have no test on bands as narrow as its electrons' and holes', whose masses depend strongly on the functional, and whose real carriers often hop as small polarons."}}, "run_times": {"this_property": ["r²SCAN single point with band energies, 6 runs (40 atoms, 24 k-points): from 18 s (bands at 2 k-points) to 1.8 min (bands at 273 k-points) on 16 vCPUs (Intel Xeon), summing to 6.9 min.", "BoltzTraP2, band interpolation and Boltzmann transport (40 atoms, 20 bands, 536 irreducible k-points): 6 s on 4 vCPUs (AMD EPYC).", "Together these used 1.8 vCPU-hours."]}}